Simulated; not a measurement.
{"material": "amorphous SiO₂/largely crystalline HfO₂ with an oxide layer of 50% C and 50% Dy", "family": "dipole layers between amorphous silica and largely crystalline hafnia", "design": {"dopant": "Dy", "codopant": "C", "share": 50}, "added_cations_1e14_per_cm2": {"C": 3.63, "Dy": 3.63}, "method": "Learned potentials made this structure. NEP89 quenched the two films, and PET-MAD relaxed them, and then, with every mass set to 25 u, melted the middle of the stack at 5000 K, held it at 3200 K for 4.5 ps, cooled it to 1400 K in 9 ps and then to 100 K, and relaxed it. r²SCAN in our DFT code at 500 eV (PAW, Γ point, dipole correction) then relaxed it for up to 12 steps, towards 0.12 eV/Å. Atoms tagged 0 stayed where the potentials put them, and those tagged 2 moved as one body. The undoped stacks' and crystalline oxides' values were calculated beforehand in our DFT code, with the same PAW files. A threshold shift is the vacuum step of a blank, which is the same stack with a layer of HfO₂, less this stack's. The learned potential is poor for open 4f shells, so it melted Y in place of Dy, and only the DFT relaxation tells the two apart. There Dy is trivalent, with its 4f electrons held in the core, so their levels are left out of the gap. In trials with C alone, no chain of bonds joined the silica to the hafnia in 12 of 16 cells. The shift of such a cell is that of two separate faces with the oxide between them, and not of a bonded gate stack. About half of the carbon was free CO₂.", "check_against_measurements": "This method missed its check: for six elements, differences between mean shifts were 0.32 V off, where 0.25 was allowed and predicting no change gives 0.44. That supports a large change's direction, and not its size. The other quantities are unchecked. No measured shift was compared for C. Measured with Dy alone, in other stacks: about −0.25 V from a 1 nm cap, of which an unknown share reached the interface (Van Elshocht et al., Journal of Vacuum Science and Technology B 27, 209, 2009).", "limits": "There is no silicon channel, gate metal or fixed charge, and the layer was put at the interface by hand. The potentials have no explicit long-range electrostatics. PET-MAD's energies favour large dipoles more than r²SCAN's do, so it probably exaggerates differences between layers. The slab's free faces can set its gap. The melt's height is fixed by an assumed volume for each oxide, which the added thickness mostly repeats.", "note": "This is one small glass. Its step scatters from glass to glass by 0.6 to 1.2 V, depending on the layer, so only the mean of many is a prediction. A state's shares are as our DFT code divides it among the atoms, and another division would give other shares.", "caution": "Some of these results are doubtful; see the notes after them.", "zero_of_the_shifts": "The blank only adds HfO₂ to HfO₂, which should shift nothing, yet its vacuum step lies 0.26 ± 0.05 V from that of the stack with no layer, for an unknown cause. So the zero of these shifts is unsure by about that much, and those from the blank were mostly more negative than the measured ones.", "threshold_shift_of_all_cells_V": {"mean": -0.302, "standard_error": 0.087, "cells": 124, "mean_from_the_stack_with_no_layer": -0.033}, "r2SCAN": {"vacuum_step_hafnia_less_silica_eV": -1.827, "slab_gap_eV": 3.785, "highest_filled_state_shares": {"O": 0.94, "Si": 0.01, "Hf": 0.0, "Dy": 0.03, "C": 0.02}, "lowest_empty_state_shares": {"O": 0.39, "Si": 0.0, "Hf": 0.61, "Dy": 0.0, "C": 0.01}, "threshold_shift_V": 0.488, "largest_force_left_eV_per_angstrom": 0.075, "dopants": {"C": {"effective_coordination_number": 2.95, "oxygen_bond_angstrom": 1.279, "share_of_its_oxygens_on_Si": 0.08, "share_of_its_oxygens_on_Hf": 0.5}, "Dy": {"effective_coordination_number": 5.42, "oxygen_bond_angstrom": 2.266, "share_of_its_oxygens_on_Si": 0.26, "share_of_its_oxygens_on_Hf": 0.47}}, "Si_O_Si_bridges": 43, "oxygens_on_one_Si": 10, "O_O_bonds": 0}, "structure_from_the_learned_potentials": {"cell_angstrom": [10.5, 10.5, 30.0], "elements": "O Si O O O O Si O O O Si O O O Si O O Si O Si O Si O O O Si O Si Si O Si Si O O O O Si O O O O O Si O O O O O Si Si Si Si O O O O O O O O Si O O Si Si Si O O Si O Si O Hf O O O Hf Hf Hf O O O Hf Hf O O O Hf Hf O O Hf O O O O Hf O O Hf Hf Hf O O O O O O Hf O Hf O O O O O Hf O Hf Hf O Hf O Hf O O O O O O Hf O Hf O O O O O Hf Hf O O O O O Dy C O O O O C O O C O O O Dy O Dy C O Dy O O", "tags": "1010111101100101101110101000101111011100001000010010101001000001011011002222222111221221121211111221122211222111212121212121212122112212121112111111111111111111111111", "positions_angstrom": [[8.381, 3.516, 12.844], [9.276, 6.598, 8.868], [1.043, 9.917, 9.83], [2.996, 5.014, 5.151], [7.243, 1.491, 11.477], [9.777, 8.321, 11.403], [9.549, 4.647, 12.767], [0.374, 0.05, 12.252], [1.563, 6.036, 6.882], [8.788, 6.125, 10.289], [1.583, 1.15, 12.169], [9.256, 2.443, 7.435], [2.486, 1.594, 8.875], [9.032, 10.5, 10.261], [8.118, 1.306, 7.324], [9.163, 2.619, 10.136], [7.144, 7.717, 11.294], [5.619, 5.34, 8.422], [2.865, 0.37, 11.387], [2.507, 0.186, 9.759], [10.484, 4.553, 14.101], [3.418, 9.474, 7.405], [3.529, 4.514, 12.999], [8.483, 7.932, 8.35], [7.558, 0.727, 15.891], [4.455, 5.193, 5.854], [5.246, 6.572, 5.492], [1.819, 4.564, 6.218], [5.174, 1.474, 17.967], [4.248, 5.209, 7.512], [6.136, 0.848, 15.112], [0.145, 3.246, 10.295], [4.568, 8.063, 11.261], [10.484, 4.421, 11.429], [0.328, 7.123, 8.814], [5.688, 6.104, 12.524], [10.313, 9.78, 10.925], [5.122, 1.375, 16.338], [0.644, 3.569, 8.723], [4.739, 2.2, 7.568], [10.146, 8.079, 6.44], [4.772, 8.794, 6.829], [8.642, 7.163, 11.523], [6.522, 4.073, 7.903], [7.016, 1.912, 6.29], [3.622, 9.763, 9.008], [6.17, 6.789, 7.95], [6.492, 1.995, 14.002], [5.922, 2.996, 6.812], [5.887, 7.631, 6.576], [8.157, 1.35, 10.157], [8.675, 8.676, 6.924], [1.994, 1.747, 13.566], [8.685, 10.321, 6.973], [1.152, 2.225, 11.026], [0.257, 4.085, 6.115], [2.465, 3.141, 6.74], [8.93, 6.176, 12.789], [2.119, 8.528, 7.258], [7.323, 1.287, 8.739], [10.026, 3.853, 7.569], [3.101, 0.407, 6.672], [5.366, 3.873, 5.552], [5.087, 4.7, 12.952], [0.922, 7.451, 7.321], [7.03, 2.62, 12.629], [5.833, 3.558, 12.096], [9.201, 5.213, 7.969], [5.682, 6.937, 11.143], [5.501, 5.704, 10.008], [3.167, 1.871, 7.42], [7.318, 8.254, 6.086], [9.669, 2.386, 23.319], [8.314, 9.39, 24.78], [3.064, 5.886, 24.79], [8.314, 5.885, 24.781], [9.682, 5.885, 23.313], [7.012, 4.133, 24.419], [9.682, 9.387, 23.311], [0.211, 4.102, 20.112], [3.916, 0.787, 18.748], [8.683, 2.521, 18.399], [1.767, 7.635, 24.42], [7.019, 7.636, 24.411], [8.428, 6.977, 16.247], [8.256, 0.65, 22.83], [5.864, 2.388, 24.848], [2.037, 3.823, 20.905], [0.165, 6.148, 19.582], [3.006, 4.128, 22.839], [3.36, 8.066, 18.868], [1.759, 0.638, 24.427], [10.112, 8.003, 19.186], [6.875, 9.351, 21.238], [1.512, 4.031, 16.474], [7.252, 7.557, 19.024], [7.407, 6.028, 17.922], [0.612, 2.386, 24.849], [5.535, 4.133, 23.035], [2.885, 4.996, 17.45], [5.285, 3.89, 20.156], [4.43, 5.886, 23.317], [0.286, 4.133, 23.037], [5.874, 5.891, 24.84], [8.486, 9.096, 16.938], [9.301, 1.992, 21.069], [3.018, 7.638, 22.835], [5.534, 0.64, 23.035], [4.417, 2.387, 23.326], [3.125, 4.29, 19.317], [3.194, 0.565, 20.571], [4.55, 5.844, 21.115], [5.875, 9.384, 24.841], [9.261, 5.306, 18.185], [5.544, 7.638, 23.023], [1.811, 6.162, 20.788], [7.012, 0.639, 24.418], [6.775, 2.665, 20.757], [4.429, 9.388, 23.319], [8.374, 8.146, 20.594], [3.055, 2.389, 24.808], [3.4, 7.418, 20.801], [8.256, 4.127, 22.831], [8.645, 3.644, 19.948], [0.622, 5.889, 24.844], [1.547, 1.879, 20.661], [3.063, 9.389, 24.791], [4.052, 2.517, 21.168], [0.286, 0.64, 23.036], [3.004, 0.65, 22.84], [10.499, 0.486, 20.152], [9.822, 9.451, 21.326], [1.761, 4.133, 24.426], [8.306, 2.388, 24.799], [1.692, 9.862, 19.993], [0.296, 7.637, 23.026], [6.516, 0.773, 18.599], [8.269, 7.638, 22.826], [7.36, 0.688, 20.879], [8.407, 0.664, 17.652], [8.56, 10.345, 19.55], [0.622, 9.383, 24.842], [6.965, 4.853, 19.503], [4.081, 9.335, 21.221], [10.34, 8.077, 16.225], [4.06, 9.057, 13.088], [2.711, 7.223, 14.479], [5.848, 4.621, 14.486], [0.014, 0.359, 18.098], [5.427, 10.144, 14.33], [3.975, 7.162, 14.362], [5.379, 4.672, 15.669], [9.238, 6.187, 21.024], [4.156, 4.328, 15.882], [9.067, 8.111, 16.479], [1.42, 6.327, 17.865], [3.146, 8.555, 16.753], [5.167, 3.051, 18.388], [0.033, 5.725, 16.062], [4.216, 6.672, 17.378], [2.121, 3.751, 14.325], [3.613, 7.778, 17.607], [2.083, 8.199, 13.95], [1.169, 8.994, 17.933], [2.076, 6.26, 15.129], [6.152, 5.032, 16.604]]}, "structure_after_r2SCAN": {"cell_angstrom": [10.5, 10.5, 30.0], "elements": "O Si O O O O Si O O O Si O O O Si O O Si O Si O Si O O O Si O Si Si O Si Si O O O O Si O O O O O Si O O O O O Si Si Si Si O O O O O O O O Si O O Si Si Si O O Si O Si O Hf O O O Hf Hf Hf O O O Hf Hf O O O Hf Hf O O Hf O O O O Hf O O Hf Hf Hf O O O O O O Hf O Hf O O O O O Hf O Hf Hf O Hf O Hf O O O O O O Hf O Hf O O O O O Hf Hf O O O O O Dy C O O O O C O O C O O O Dy O Dy C O Dy O O", "tags": "1010111101100101101110101000101111011100001000010010101001000001011011002222222111221221121211111221122211222111212121212121212122112212121112111111111111111111111111", "positions_angstrom": [[8.25, 3.507, 12.766], [9.276, 6.598, 8.868], [1.023, 9.909, 9.804], [2.996, 5.014, 5.151], [7.2, 1.446, 11.434], [9.775, 8.294, 11.395], [9.447, 4.603, 12.709], [0.333, 0.06, 12.208], [1.563, 6.036, 6.882], [8.76, 6.127, 10.277], [1.568, 1.128, 12.149], [9.256, 2.443, 7.435], [2.486, 1.594, 8.875], [8.993, 10.434, 10.234], [8.118, 1.306, 7.324], [9.192, 2.538, 10.143], [7.12, 7.707, 11.309], [5.619, 5.34, 8.422], [2.833, 0.33, 11.368], [2.491, 0.175, 9.738], [10.359, 4.429, 14.041], [3.418, 9.474, 7.405], [3.42, 4.473, 12.832], [8.483, 7.932, 8.35], [7.412, 0.678, 15.718], [4.455, 5.193, 5.854], [5.246, 6.572, 5.492], [1.819, 4.564, 6.218], [4.989, 1.371, 17.803], [4.248, 5.209, 7.512], [5.982, 0.784, 14.96], [0.144, 3.226, 10.284], [4.541, 8.056, 11.191], [10.418, 4.406, 11.398], [0.328, 7.123, 8.814], [5.612, 6.088, 12.489], [10.291, 9.754, 10.898], [4.95, 1.276, 16.178], [0.644, 3.569, 8.723], [4.739, 2.2, 7.568], [10.146, 8.079, 6.44], [4.772, 8.794, 6.829], [8.618, 7.156, 11.518], [6.522, 4.073, 7.903], [7.016, 1.912, 6.29], [3.622, 9.763, 9.008], [6.17, 6.789, 7.95], [6.301, 1.964, 13.876], [5.922, 2.996, 6.812], [5.887, 7.631, 6.576], [8.151, 1.303, 10.146], [8.675, 8.676, 6.924], [1.99, 1.674, 13.56], [8.685, 10.321, 6.973], [1.184, 2.257, 11.044], [0.257, 4.085, 6.115], [2.465, 3.141, 6.74], [8.892, 6.155, 12.776], [2.119, 8.528, 7.258], [7.323, 1.287, 8.739], [10.026, 3.853, 7.569], [3.101, 0.407, 6.672], [5.366, 3.873, 5.552], [4.976, 4.668, 12.81], [0.922, 7.451, 7.321], [6.911, 2.597, 12.537], [5.745, 3.541, 11.948], [9.201, 5.213, 7.969], [5.664, 6.936, 11.119], [5.498, 5.697, 10.001], [3.167, 1.871, 7.42], [7.318, 8.254, 6.086], [9.453, 2.286, 23.139], [8.098, 9.29, 24.6], [2.847, 5.786, 24.609], [8.098, 5.785, 24.601], [9.466, 5.785, 23.132], [6.796, 4.033, 24.238], [9.465, 9.287, 23.131], [0.011, 4.008, 19.935], [3.734, 0.676, 18.582], [8.492, 2.417, 18.256], [1.551, 7.535, 24.239], [6.803, 7.536, 24.231], [8.281, 6.88, 16.096], [8.039, 0.55, 22.649], [5.648, 2.288, 24.667], [1.817, 3.732, 20.737], [-0.038, 6.057, 19.406], [2.789, 4.028, 22.658], [3.094, 8.0, 18.7], [1.543, 0.538, 24.246], [9.93, 7.912, 18.998], [6.687, 9.268, 21.067], [1.361, 3.933, 16.34], [7.056, 7.482, 18.828], [7.225, 5.946, 17.751], [0.395, 2.286, 24.669], [5.318, 4.033, 22.854], [2.718, 4.889, 17.307], [5.091, 3.799, 19.99], [4.213, 5.786, 23.137], [0.07, 4.033, 22.856], [5.658, 5.791, 24.659], [8.334, 9.017, 16.737], [9.092, 1.902, 20.905], [2.802, 7.538, 22.655], [5.317, 0.54, 22.855], [4.201, 2.287, 23.146], [2.935, 4.19, 19.171], [2.992, 0.469, 20.4], [4.345, 5.762, 20.933], [5.659, 9.284, 24.661], [9.067, 5.2, 18.026], [5.328, 7.538, 22.843], [1.597, 6.061, 20.632], [6.796, 0.539, 24.238], [6.574, 2.577, 20.584], [4.213, 9.288, 23.139], [8.167, 8.069, 20.403], [2.839, 2.289, 24.627], [3.178, 7.319, 20.626], [8.04, 4.027, 22.65], [8.443, 3.565, 19.78], [0.406, 5.789, 24.663], [1.347, 1.788, 20.499], [2.847, 9.289, 24.611], [3.866, 2.399, 20.998], [0.069, 0.54, 22.856], [2.788, 0.55, 22.66], [10.306, 0.4, 19.982], [9.623, 9.352, 21.148], [1.545, 4.033, 24.245], [8.09, 2.288, 24.618], [1.483, 9.778, 19.824], [0.08, 7.537, 22.846], [6.338, 0.682, 18.431], [8.053, 7.538, 22.645], [7.168, 0.604, 20.684], [8.24, 0.572, 17.482], [8.369, 10.231, 19.37], [0.405, 9.283, 24.662], [6.758, 4.768, 19.325], [3.868, 9.236, 21.044], [10.191, 7.979, 16.058], [3.92, 8.987, 12.992], [2.559, 7.118, 14.329], [5.703, 4.533, 14.357], [-0.169, 0.276, 17.933], [5.316, 10.054, 14.189], [3.829, 7.088, 14.254], [5.205, 4.578, 15.524], [9.019, 6.089, 20.837], [3.981, 4.235, 15.719], [8.916, 8.02, 16.302], [1.239, 6.214, 17.713], [2.964, 8.46, 16.577], [4.957, 2.948, 18.226], [-0.119, 5.645, 15.931], [4.038, 6.593, 17.274], [2.011, 3.724, 14.195], [3.408, 7.696, 17.454], [1.922, 8.069, 13.765], [0.986, 8.915, 17.761], [1.925, 6.153, 14.978], [5.957, 4.928, 16.479]]}, "notes_on_the_results": {"known_limit": "Where our DFT code holds a lanthanide's 4f shell in the core, it uses pslibrary's PAW files with an added f projector. That projector was set by agreement with VASP, so a repeat in VASP isn't wholly independent. "}, "run_times": ["melt and quench of 2 cells with the learned potential PET-MAD, 64 runs (166 atoms): 3,417 to 6,874 s each on 4 vCPUs (AMD EPYC, Intel Xeon).", "r²SCAN relaxation in our DFT code, 124 runs (166 atoms): 164 to 922 s each on 16 vCPUs (AMD EPYC, Intel Xeon).", "HSE06 single point in our DFT code, 4 runs (166 atoms): 474 to 797 s each on 16 vCPUs (AMD EPYC, Intel Xeon)."]}